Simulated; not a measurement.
{"series": "Wet etching by water, with 3 further water molecules: Si–SiH₃, with SiH₃ or OSiH₃ on the centre", "what_changes": "the number of OSiH₃ groups on the centre", "about": "These values are gathered from the members' own records, and the series may have further members that aren't given here. A pair of members is compared in the methods that have both. The methods disagree on it if two put it in opposite orders, each by more than any stated margin, and it's otherwise too close to tell if one is within that margin. Signs are counted likewise. A percentage is null where the mean size is within the margin. Agreement between methods doesn't show that they're right.", "quantities": [{"quantity": "the free-energy barrier at 25 °C, in kJ/mol, as the largest rise from the separate reactants, their complex or an intermediate", "methods_and_checks": ["Each cluster is a free molecule, whose name gives the bond that breaks after a dash, or as atoms 1 and 2 of its SMILES, and one step's rate isn't a film's etch rate. The functionals' values are def2-TZVPD single points by PySCF 2.15.1, in SMD water unless another continuum is named, on B3LYP-D4's structures, which a learned potential proposed, and with B3LYP-D4's vibrations. Any CCSD(T) is Psi4 1.11's DLPNO, with MP2's correction to the basis limit and ωB97M-V's solvation. The separate reactants are the cluster alone, and the etchant with its waters, each at 1 mol/L but for water, which is pure. Every method's barrier is along the path whose top is the lowest found by ωB97M-V, though it may start from a minimum beside that path, and every method's highest free energy is on that same path, which needn't be the lowest by the other methods. These calculations missed their check against measurements. ωB97M-V's barriers are 13 kJ/mol (17%) off on average for molecules in water, and order 49 of 53 clearly different pairs rightly, but its differences are about as far off as the measured ones are large. Against films' etch rates it's 27 kJ/mol (30%) off for Si, Ge and their compounds, and 44 (54%) too low for metals' oxides. It orders only 24 of 35 clear pairs of films rightly, and wrongly makes nitride faster than silica in dilute HF, and Ge slower than Si in H₂O₂."], "members": [{"member": "Si(SiH₃)₃–SiH₃", "note": "Direct.", "ωB97M-V": 155.4, "PBE0-D3(BJ)": 151.0, "r²SCAN-D4": 150.6, "LC-ωPBE-D3(BJ)": 167.7, "ωB97M-V in C-PCM": 168.0}, {"member": "Si(OSiH₃)(SiH₃)₂–SiH₃", "note": "Associative. Its record lists a doubt.", "ωB97M-V": 107.3, "PBE0-D3(BJ)": 107.4, "r²SCAN-D4": 106.5, "LC-ωPBE-D3(BJ)": 119.9, "ωB97M-V in C-PCM": 122.3}, {"member": "Si(OSiH₃)₂(SiH₃)–SiH₃", "note": "Direct.", "ωB97M-V": 89.9, "PBE0-D3(BJ)": 89.9, "r²SCAN-D4": 86.4, "LC-ωPBE-D3(BJ)": 99.9, "ωB97M-V in C-PCM": 101.5}, {"member": "Si(OSiH₃)₃–SiH₃", "note": "Associative.", "ωB97M-V": 114.3, "PBE0-D3(BJ)": 116.7, "r²SCAN-D4": 113.6, "LC-ωPBE-D3(BJ)": 126.5, "ωB97M-V in C-PCM": 122.9}], "agreement": {"margin": 4.0, "all methods": {"on_each_member's_sign": {"agree": 4, "disagree": 0}, "on_each_pair's_order": {"agree": 5, "disagree": 0, "too_close_to_tell": 1}}, "PBE0-D3(BJ) against ωB97M-V": {"on_each_member's_sign": {"agree": 4, "disagree": 0}, "on_each_pair's_order": {"agree": 6, "disagree": 0}, "mean_difference": -0.475, "mean_absolute_difference_as_percent_of_the_mean_size": 1.5, "mean_absolute_difference_in_changes_between_members_as_percent_of_their_mean_size": 10.1}, "r²SCAN-D4 against ωB97M-V": {"on_each_member's_sign": {"agree": 4, "disagree": 0}, "on_each_pair's_order": {"agree": 6, "disagree": 0}, "mean_difference": -2.45, "mean_absolute_difference_as_percent_of_the_mean_size": 2.1, "mean_absolute_difference_in_changes_between_members_as_percent_of_their_mean_size": 7.4}, "LC-ωPBE-D3(BJ) against ωB97M-V": {"on_each_member's_sign": {"agree": 4, "disagree": 0}, "on_each_pair's_order": {"agree": 6, "disagree": 0}, "mean_difference": 11.8, "mean_absolute_difference_as_percent_of_the_mean_size": 10.1, "mean_absolute_difference_in_changes_between_members_as_percent_of_their_mean_size": 3.9}, "ωB97M-V in C-PCM against ωB97M-V": {"on_each_member's_sign": {"agree": 4, "disagree": 0}, "on_each_pair's_order": {"agree": 5, "disagree": 0, "too_close_to_tell": 1}, "mean_difference": 11.9, "mean_absolute_difference_as_percent_of_the_mean_size": 10.2, "mean_absolute_difference_in_changes_between_members_as_percent_of_their_mean_size": 9.9}}}, {"quantity": "the path's highest free energy above the separate reactants at 25 °C, in kJ/mol", "methods_and_checks": ["Each cluster is a free molecule, whose name gives the bond that breaks after a dash, or as atoms 1 and 2 of its SMILES, and one step's rate isn't a film's etch rate. The functionals' values are def2-TZVPD single points by PySCF 2.15.1, in SMD water unless another continuum is named, on B3LYP-D4's structures, which a learned potential proposed, and with B3LYP-D4's vibrations. Any CCSD(T) is Psi4 1.11's DLPNO, with MP2's correction to the basis limit and ωB97M-V's solvation. The separate reactants are the cluster alone, and the etchant with its waters, each at 1 mol/L but for water, which is pure. Every method's barrier is along the path whose top is the lowest found by ωB97M-V, though it may start from a minimum beside that path, and every method's highest free energy is on that same path, which needn't be the lowest by the other methods. These calculations missed their check against measurements. ωB97M-V's barriers are 13 kJ/mol (17%) off on average for molecules in water, and order 49 of 53 clearly different pairs rightly, but its differences are about as far off as the measured ones are large. Against films' etch rates it's 27 kJ/mol (30%) off for Si, Ge and their compounds, and 44 (54%) too low for metals' oxides. It orders only 24 of 35 clear pairs of films rightly, and wrongly makes nitride faster than silica in dilute HF, and Ge slower than Si in H₂O₂."], "members": [{"member": "Si(SiH₃)₃–SiH₃", "ωB97M-V": 155.4, "PBE0-D3(BJ)": 151.0, "r²SCAN-D4": 150.6, "LC-ωPBE-D3(BJ)": 167.7, "ωB97M-V in C-PCM": 168.0}, {"member": "Si(OSiH₃)(SiH₃)₂–SiH₃", "ωB97M-V": 107.3, "PBE0-D3(BJ)": 107.4, "r²SCAN-D4": 106.5, "LC-ωPBE-D3(BJ)": 119.9, "ωB97M-V in C-PCM": 122.3}, {"member": "Si(OSiH₃)₂(SiH₃)–SiH₃", "ωB97M-V": 89.9, "PBE0-D3(BJ)": 89.9, "r²SCAN-D4": 86.4, "LC-ωPBE-D3(BJ)": 99.9, "ωB97M-V in C-PCM": 101.5}, {"member": "Si(OSiH₃)₃–SiH₃", "ωB97M-V": 114.3, "PBE0-D3(BJ)": 116.7, "r²SCAN-D4": 113.6, "LC-ωPBE-D3(BJ)": 126.5, "ωB97M-V in C-PCM": 122.9}], "agreement": {"margin": 4.0, "all methods": {"on_each_member's_sign": {"agree": 4, "disagree": 0}, "on_each_pair's_order": {"agree": 5, "disagree": 0, "too_close_to_tell": 1}}, "PBE0-D3(BJ) against ωB97M-V": {"on_each_member's_sign": {"agree": 4, "disagree": 0}, "on_each_pair's_order": {"agree": 6, "disagree": 0}, "mean_difference": -0.475, "mean_absolute_difference_as_percent_of_the_mean_size": 1.5, "mean_absolute_difference_in_changes_between_members_as_percent_of_their_mean_size": 10.1}, "r²SCAN-D4 against ωB97M-V": {"on_each_member's_sign": {"agree": 4, "disagree": 0}, "on_each_pair's_order": {"agree": 6, "disagree": 0}, "mean_difference": -2.45, "mean_absolute_difference_as_percent_of_the_mean_size": 2.1, "mean_absolute_difference_in_changes_between_members_as_percent_of_their_mean_size": 7.4}, "LC-ωPBE-D3(BJ) against ωB97M-V": {"on_each_member's_sign": {"agree": 4, "disagree": 0}, "on_each_pair's_order": {"agree": 6, "disagree": 0}, "mean_difference": 11.8, "mean_absolute_difference_as_percent_of_the_mean_size": 10.1, "mean_absolute_difference_in_changes_between_members_as_percent_of_their_mean_size": 3.9}, "ωB97M-V in C-PCM against ωB97M-V": {"on_each_member's_sign": {"agree": 4, "disagree": 0}, "on_each_pair's_order": {"agree": 5, "disagree": 0, "too_close_to_tell": 1}, "mean_difference": 11.9, "mean_absolute_difference_as_percent_of_the_mean_size": 10.2, "mean_absolute_difference_in_changes_between_members_as_percent_of_their_mean_size": 9.9}}}, {"quantity": "the free energy of the whole reaction with the neutral reagent, between separate molecules with no explicit water at 25 °C, in kJ/mol", "methods_and_checks": ["Each cluster is a free molecule, whose name gives the bond that breaks after a dash, or as atoms 1 and 2 of its SMILES, and one step's rate isn't a film's etch rate. The functionals' values are def2-TZVPD single points by PySCF 2.15.1, in SMD water unless another continuum is named, on B3LYP-D4's structures, which a learned potential proposed, and with B3LYP-D4's vibrations. Any CCSD(T) is Psi4 1.11's DLPNO, with MP2's correction to the basis limit and ωB97M-V's solvation. The separate reactants are the cluster alone, and the etchant with its waters, each at 1 mol/L but for water, which is pure.", "Against eight measured equilibria, ωB97M-V's net reactions are 28 kJ/mol (109%) too favourable for the four in which HF replaces a borate's OH, and 6 (47%) off on average for the rest."], "members": [{"member": "Si(SiH₃)₃–SiH₃", "ωB97M-V": -47.2, "PBE0-D3(BJ)": -25.9, "r²SCAN-D4": -39.5, "LC-ωPBE-D3(BJ)": -32.0, "CCSD(T)": -39.0, "ωB97M-V in C-PCM": -51.3}, {"member": "Si(OSiH₃)(SiH₃)₂–SiH₃", "ωB97M-V": -99.6, "PBE0-D3(BJ)": -76.6, "r²SCAN-D4": -91.5, "LC-ωPBE-D3(BJ)": -84.1, "CCSD(T)": -93.0, "ωB97M-V in C-PCM": -103.8}, {"member": "Si(OSiH₃)₂(SiH₃)–SiH₃", "ωB97M-V": -128.6, "PBE0-D3(BJ)": -106.6, "r²SCAN-D4": -123.3, "LC-ωPBE-D3(BJ)": -113.2, "CCSD(T)": -123.1, "ωB97M-V in C-PCM": -132.5}, {"member": "Si(OSiH₃)₃–SiH₃", "ωB97M-V": -125.1, "PBE0-D3(BJ)": -105.1, "r²SCAN-D4": -121.0, "LC-ωPBE-D3(BJ)": -110.3, "CCSD(T)": -121.0, "ωB97M-V in C-PCM": -129.7}], "agreement": {"margin": 4.0, "all methods": {"on_each_member's_sign": {"agree": 4, "disagree": 0}, "on_each_pair's_order": {"agree": 5, "disagree": 0, "too_close_to_tell": 1}}, "PBE0-D3(BJ) against ωB97M-V": {"on_each_member's_sign": {"agree": 4, "disagree": 0}, "on_each_pair's_order": {"agree": 5, "disagree": 0, "too_close_to_tell": 1}, "mean_difference": 21.6, "mean_absolute_difference_as_percent_of_the_mean_size": 21.5, "mean_absolute_difference_in_changes_between_members_as_percent_of_their_mean_size": 3.6}, "r²SCAN-D4 against ωB97M-V": {"on_each_member's_sign": {"agree": 4, "disagree": 0}, "on_each_pair's_order": {"agree": 5, "disagree": 0, "too_close_to_tell": 1}, "mean_difference": 6.3, "mean_absolute_difference_as_percent_of_the_mean_size": 6.3, "mean_absolute_difference_in_changes_between_members_as_percent_of_their_mean_size": 5.3}, "LC-ωPBE-D3(BJ) against ωB97M-V": {"on_each_member's_sign": {"agree": 4, "disagree": 0}, "on_each_pair's_order": {"agree": 5, "disagree": 0, "too_close_to_tell": 1}, "mean_difference": 15.2, "mean_absolute_difference_as_percent_of_the_mean_size": 15.2, "mean_absolute_difference_in_changes_between_members_as_percent_of_their_mean_size": 0.9}, "CCSD(T) against ωB97M-V": {"on_each_member's_sign": {"agree": 4, "disagree": 0}, "on_each_pair's_order": {"agree": 5, "disagree": 0, "too_close_to_tell": 1}, "mean_difference": 6.1, "mean_absolute_difference_as_percent_of_the_mean_size": 6.1, "mean_absolute_difference_in_changes_between_members_as_percent_of_their_mean_size": 5.0}, "ωB97M-V in C-PCM against ωB97M-V": {"on_each_member's_sign": {"agree": 4, "disagree": 0}, "on_each_pair's_order": {"agree": 5, "disagree": 0, "too_close_to_tell": 1}, "mean_difference": -4.2, "mean_absolute_difference_as_percent_of_the_mean_size": 4.2, "mean_absolute_difference_in_changes_between_members_as_percent_of_their_mean_size": 0.8}}}]}